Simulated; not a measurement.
{"formula": "NbIrSe4", "space_group": "Cm", "property": "refractive index and optical absorption", "method": {"name": "r²SCAN+rVV10 by independent particles, moved to HSE06's gap, without excitons, local fields, phonons or spin–orbit coupling", "program": "dft", "known_error": "In our tests on 54 crystals with direct gaps over 1.2 eV, it missed the refractive index measured below the gap by 3% on average, while Abbe numbers were about a quarter too high, and absorption near the edge was often only half the measured."}, "notes": ["Local fields would lower the index and the absorption most for light polarised perpendicular to its layers. In our tests on four layered semiconductors, that index less the one within the layers was 0.2 to 0.6 too high, so a large birefringence may be half the real one, and a small one many times too small or of the wrong sign. If p, d or f levels of Ir form a band edge, spin–orbit coupling mixes them, which can brighten a weak or forbidden transition, though not one that parity forbids, and can shrink the spread between polarisations.", "The onsets share the error of HSE06's gap. In our tests on nine compounds of Pd, Pt or Ir without moments, none an oxide, fluoride or chloride, HSE06 missed the measured gap by 0.3 eV on average, either way.", "Coordinates of k are in the reciprocal axes of the conventional cell."], "caution": "Some of these results are doubtful; see the notes after them.", "structure": {"cell": {"a": 13.208, "b": 3.598, "c": 5.873, "beta": 109.68}, "sites": [["Ir", "2a", 0, 0, 0], ["Nb", "2a", 0.49, 0, 0.5967], ["Se", "2a", 0.1034, 0, 0.4494], ["Se", "2a", 0.3927, 0, 0.1084], ["Se", "2a", 0.6344, 0, 0.9905], ["Se", "2a", 0.8526, 0, 0.5953]], "relaxed_in": "r²SCAN+rVV10", "starting_structure": "a calculated one from the Alexandria database"}, "values": {"refractive_index_at_long_wavelengths": 3.85, "electronic_permittivity": 14.8, "refractive_index_at_589_nm": 4.08, "refractive_index_at_589_nm_by_polarisation": {"at 6° from a": 3.72, "nearly perpendicular to the ab plane": 4.22, "along b": 4.28}, "birefringence_at_long_wavelengths": 0.987, "birefringence_at_589_nm": 0.554, "abbe_number": null, "onset_of_direct_absorption_at_1_per_μm_eV": 0.83, "onset_above_band_gap_eV": 0.14, "onset_of_direct_absorption_at_10_per_μm_eV": 1.12, "direct_absorption_at_589_nm_per_μm": 15, "efficiency_of_an_ideal_solar_cell_0.5_μm_thick_by_direct_absorption_percent": 20.0}, "ground_state": {"method": "r²SCAN+rVV10", "program": "dft", "energy_above_hull_meV_per_atom": 10, "magnetic_order": "none"}, "notes_on_the_results": {"notes": ["Every transition is moved up by 0.33 eV, which makes the least direct gap 0.82 eV, as in HSE06. The band gap in HSE06 is 0.69 eV, and without phonons nothing is absorbed between the two.", "The transition across r²SCAN+rVV10's least direct gap, at a point near k = (0.19, 0, −0.23), is weak: its Kane energy 2|p|²/m is 0.27 eV, as a mean over polarisations. No transition at that point up to 3.0 eV higher has a mean Kane energy of 1 eV.", "Some polarisation reaches 1 per μm at 0.82 eV, and at 0.92 eV all of them do, a spread of 0.10 eV. The first polarisation lies perpendicular to the bc plane and the last at 3° from c, 87° apart.", "Up to 8 eV, the mean ε₂, smoothed by 0.1 eV, has peaks of 11 at 1.3 eV, 13 at 3.2 eV and 14 at 4.5 eV.", "Light of 589 nm lies above the direct gap, so the index there is the real part of a complex one, which we haven't tested and which can change fast with the wavelength. The mean index rises by 0.2483 from 656 to 486 nm, for an Abbe number of 12.4, which doesn't count, since the crystal absorbs at or near those wavelengths.", "Sunlight (AM1.5G) offers 60.9 mA/cm² above the band gap of 0.69 eV, of which a film 500 nm thick on a mirror, with no reflection at its front, absorbs 52.7 by direct transitions. With only the radiative loss of a perfect absorber with that gap, a film's efficiency would be 20.0%.", "Spin–orbit coupling, which is left out, narrows the least direct gap by 0.08 eV, and may move the onsets by as much.", "The remaining notes are on the crystal's structure and ground state.", "The crystal lies 10 meV per atom above another structure of this formula, one built by analogy with a form of NbIrTe₄, in space group Pmn2_1.", "In r²SCAN+rVV10, a gap as narrow as this crystal's is often half the real one, or less."]}, "run_times": {"this_property": ["HSE06 single point with band energies (6 atoms, 135 k-points, bands at 7 k-points): 29 s on 16 vCPUs (AMD EPYC).", "HSE06 single point (6 atoms, 135 k-points): 23 s on 16 vCPUs (AMD EPYC).", "r²SCAN+rVV10 single point with independent-particle optics (6 atoms, 240 k-points, 60-point k-mesh for the optics, 83 bands, k·p interpolation between the k-points): 46 s on 4 vCPUs (AMD EPYC).", "r²SCAN+rVV10 single point with independent-particle optics (6 atoms, 240 k-points, 1 k-point for the optics, 19 empty bands): 47 s on 4 vCPUs (AMD EPYC).", "Together these used 20 vCPU-minutes."]}}